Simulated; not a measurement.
{"formula": "SrGa3(BO3)4", "space_group": "R32", "property": "plasma frequency and Fermi velocity", "method": {"name": "r²SCAN", "program": "The DFT code and BoltzTraP2 26.3.1", "known_error": "In our tests on 28 metals, its plasma frequencies missed the measured ones by 13% in the median and were mostly too high, most of all in the magnets Fe and FeSn, at 1.7 and 2.6 times the measured."}, "notes": ["BoltzTraP2 interpolated the bands from 344 irreducible k-points. The sums over the Fermi surface are at 300 K, without spin–orbit coupling. The plasma frequency is Drude's, unscreened. All electrons are taken to have one mean free path λ, which isn't calculated. Correlations that make electrons heavier are left out.", "These are the figures of the magnetic order that is given, and can change much with that order.", "The remaining notes are on the crystal's structure and ground state.", "Without a U, r²SCAN can turn an insulating oxide or halide with moments into a metal.", "r²SCAN can give a metal moments that are too large, or that the real one lacks, and can choose the wrong order."], "caution": "The crystal's structure or ground state is in some doubt; see the notes after the results.", "values": {"plasma_frequency_eV": 0.39, "rms_fermi_velocity_1e5_m_per_s": 0.72, "resistivity_times_mean_free_path_1e-16_ohm_m2": 263, "lowest_plasma_frequency_eV": 0.24, "highest_plasma_frequency_eV": 0.45, "resistivity_times_mean_free_path_along_best_axis_1e-16_ohm_m2": 204, "resistivity_times_mean_free_path_along_worst_axis_1e-16_ohm_m2": 634, "spin_polarisation_of_current_percent": -100}, "structure": {"cell": {"a": 9.497, "c": 7.665}, "sites": [["Sr", "3a", 0, 0, 0], ["Ga", "9d", 0.5547, 0, 0], ["B", "3b", 0, 0, 0.5], ["B", "9e", 0.442, 0, 0.5], ["O", "9e", 0.5889, 0, 0.5], ["O", "9e", 0.855, 0, 0.5], ["O", "18f", 0.0302, 0.2204, 0.1944]], "relaxed_in": "r²SCAN", "starting_structure": "a calculated one from the Alexandria database"}, "ground_state": {"method": "r²SCAN", "program": "dft", "energy_above_hull_meV_per_atom": 84, "magnetic_order": "ferromagnetic", "kind_of_order_is_decided_in_this_method": false}, "notes_on_the_results": {"notes": ["The plasma frequency is 0.45 eV in the ab plane and 0.24 along c, with a root mean square of 0.39.", "The resistivity times λ is 204 × 10⁻¹⁶ Ω m² in the ab plane and 634 along c, with a harmonic mean of 263.", "The mean plasma frequency is 0.00 eV for the majority spin and 0.39 eV for the minority spin, which add in squares. In these sums the two spins have 0.00 and 0.11 states per eV and atom. With one relaxation time, the current's spin polarisation is 100%, in favour of the minority spin.", "The remaining notes are on the crystal's structure and ground state.", "The magnetic order is undecided, since a rougher run with opposed spins, which are slight within the atomic spheres, ended near or below parallel spins and wasn't followed up.", "The ground state's Fermi level lies about 0.2 eV below a gap of about 5.2 eV, with 1 hole between them for every 20 atoms. A functional without exact exchange, or a high symmetry, can spread out a carrier that the real crystal traps."]}, "run_times": {"this_property": ["r²SCAN single point with band energies, 5 runs (20 atoms, 8×8×8 k-mesh, spin-polarised): from 25 s (bands at 52 k-points) to 67 s (bands at 320 k-points) on 16 vCPUs (AMD EPYC), summing to 4.0 min.", "BoltzTraP2, band interpolation and Boltzmann transport, 3 runs (20 atoms, 9 bands): from 5 s (146 irreducible k-points) to 6 s (52 irreducible k-points) on 4 vCPUs (Intel Xeon), summing to 16 s.", "Together these used 64 vCPU-minutes."]}}